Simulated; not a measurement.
{"formula": "CuAl2(SeO3)4", "space_group": "P2_1/c", "property": "band gap", "method": {"name": "HSE06, without phonons or spin–orbit coupling", "program": "dft", "known_error": "In our tests on nine magnetic oxides of copper, HSE06's gap was always wider than the measured one, by 1.4 eV on average."}, "notes": ["Excitations within a partly filled d shell can absorb light far below this gap.", "Coordinates of k are in the reciprocal axes of the conventional cell.", "The remaining notes are on the crystal's structure and ground state.", "r²SCAN binds monovalent Cu in oxides too weakly against divalent Cu and the metal, by about 0.1 eV for each Cu atom in our test against measurement. So it makes Cu₂O unstable against CuO and Cu, though the real one is stable.", "r²SCAN+rVV10 can choose the wrong magnetic order, or give one to a crystal that really has none."], "caution": "The crystal's structure or ground state is in some doubt; see the notes after the results.", "values": {"band_gap_eV": 4.03, "gap_type": "direct", "valence_top_at": "Γ", "conduction_bottom_at": "Γ", "least_direct_gap_eV": 4.03, "sizes_of_the_largest_moments_within_atomic_spheres_μB": {"Cu": 0.77}}, "structure": {"cell": {"a": 16.631, "b": 4.501, "c": 14.659, "beta": 115.49}, "sites": [["Cu", "2a", 0, 0, 0], ["Cu", "2b", 0.5, 0, 0], ["Al", "4e", 0.0771, 0.0866, 0.728], ["Al", "4e", 0.4215, 0.6077, 0.1537], ["Se", "4e", 0.1075, 0.6115, 0.9012], ["Se", "4e", 0.1812, 0.5742, 0.6643], ["Se", "4e", 0.3184, 0.1, 0.9886], ["Se", "4e", 0.3935, 0.1355, 0.2977], ["O", "4e", 0.0089, 0.744, 0.3962], ["O", "4e", 0.0398, 0.1081, 0.2981], ["O", "4e", 0.0946, 0.6958, 0.1472], ["O", "4e", 0.1285, 0.0819, 0.0475], ["O", "4e", 0.1414, 0.6187, 0.3472], ["O", "4e", 0.1745, 0.1886, 0.2446], ["O", "4e", 0.3224, 0.6768, 0.5703], ["O", "4e", 0.3572, 0.0931, 0.7111], ["O", "4e", 0.3694, 0.5573, 0.4213], ["O", "4e", 0.4074, 0.1846, 0.5598], ["O", "4e", 0.4589, 0.5822, 0.7568], ["O", "4e", 0.4934, 0.2242, 0.8871]], "relaxed_in": "r²SCAN+rVV10", "starting_structure": "a guess, made by putting other elements into another crystal's structure, and relaxing or resizing it with learned potentials"}, "ground_state": {"method": "r²SCAN+rVV10", "program": "dft", "energy_above_hull_meV_per_atom": 5, "band_gap_eV": 1.77, "magnetic_order": "antiferromagnetic", "kind_of_order_is_decided_in_this_method": false}, "notes_on_the_results": {"notes": ["The conduction bands are as low at the zone-boundary point k = (0.5, 0, −0.5), to within 0.01 eV.", "The remaining notes are on the crystal's structure and ground state.", "The magnetic order is undecided, since the lowest states are too close to rank with confidence.", "The gap depends on the order: in r²SCAN+rVV10 and on the same k-points, another state, with a net moment of 1.0 μB per formula unit, has a gap that is 0.15 eV narrower."]}, "run_times": {"this_property": ["HSE06 single point with band energies (76 atoms, 4 k-points, bands at 2 k-points, spin-polarised): 2.9 min on 32 vCPUs (Intel Xeon)."]}}